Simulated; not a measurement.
{"formula": "EuNiN", "space_group": "P4_2/mmc", "property": "magnetic ground state among collinear orders", "method": {"name": "r²SCAN", "program": "dft", "known_error": "On metals of V to Ni other than oxides and halides in our tests, it told rightly whether a magnet has a net moment or is an antiferromagnet in 82 of 96, made strong magnets' net moments 14% too large on average, and gave moments to 13 of 22 that have no magnetic order. Its competing phases and elements may have used any of our builds. Put on one zero, their energies agreed within 0.13 meV per atom in nine of ten, but about one magnetic run in fifty ended in another state."}, "notes": ["The moments are spins alone, and a site's is that within a sphere whose radius is about 0.4 of its atom's shortest bond.", "The polarisation is averaged over about 0.1 eV.", "Moments that are too large can reverse the polarisation's sign, as they do in iron.", "r²SCAN can make the volume of a compound of divalent Eu 5% too small. It also binds trivalent Eu too weakly, by about 0.6 eV for each Eu atom beyond its usual error, in our test against measurement.", "In our tests r²SCAN made most magnetic metals' net moments too large, a few by over half. A weak moment can be several times too large, and even a large one may not be real."], "caution": "Some of these results are doubtful; see the notes after them.", "values": {"magnetic_order": "ferrimagnetic", "kind_of_order_is_decided_in_this_method": true, "net_moment_μB_per_formula_unit": 6.01, "magnetisation_T": 1.5, "site_moments_μB": {"Eu": 6.5, "Ni": -0.61, "N": -0.26}, "spin_polarisation_at_fermi_level_percent": 91, "list_of_orders": [{"order": "the ground state's order (spins opposed in none of the Ni–Ni pairs at 3.58 Å, none of the Eu–Eu pairs at 3.58 Å, none at 3.61 Å and all of the Eu–Ni pairs at 3.12 Å)", "energy_meV_per_magnetic_atom": 0}, {"order": "spins opposed in none of the Eu–Eu pairs at 3.58 Å and all at 3.61 Å (no moment on Ni)", "energy_meV_per_magnetic_atom": 18.3}, {"order": "spins opposed in all of the Ni–Ni pairs at 3.58 Å, all of the Eu–Eu pairs at 3.58 Å, none at 3.61 Å and half of the Eu–Ni pairs at 3.12 Å (0.2 μB on Ni)", "energy_meV_per_magnetic_atom": 23}]}, "structure": {"cell": {"a": 3.61, "c": 7.162}, "sites": [["Eu", "2e", 0, 0, 0.25], ["Ni", "2b", 0.5, 0.5, 0], ["N", "2c", 0, 0.5, 0]], "relaxed_in": "r²SCAN", "starting_structure": "a calculated one, made by putting other elements into a structure from the Materials Project or the Crystallography Open Database and relaxing it with the learned potential PET-OMat"}, "ground_state": {"method": "r²SCAN", "program": "dft", "energy_above_hull_meV_per_atom": 0}, "notes_on_the_results": {"notes": ["By their coarse meshes of k-points, the list's energies can be several meV off.", "Learned potentials relaxed some other structures of this formula and put them higher, and DFT didn't calculate them, so one may still be lower.", "Spins are opposed in all of the Eu–Ni pairs at 3.12 Å and in none of the Eu–Eu pairs at 3.58 Å. The pairs of Ni spins that N bridges at over 140° are Ni–N–Ni at 3.61 Å (180°).", "This is the lowest state found from ten collinear starts. The list's distances and energies, per Eu or Ni atom, are from rougher runs with fewer k-points, on the structure relaxed from parallel spins. Some spins of a parallel start turned over by themselves, so there is no relaxed parallel state to compare with. The list leaves out further states, from +23 up.", "r²SCAN puts europium's filled 4f states too high, which often closes a gap, and then makes its magnetic order and spin polarisation unreliable. In that functional the crystal's electrons nearly fill whole bands, so the real one may well be a semiconductor."]}}